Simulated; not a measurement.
{"formula": "Mg3Ru2PdSn3", "space_group": "P-62m", "property": "Bader charges", "method": {"name": "r²SCAN, with Bader's analysis of the density", "program": "our DFT code", "known_error": "In our tests on over 100 crystals, our DFT code's and VASP's mean charges of an element differed by 0.01 e in the median, and by about 0.3 e at most, in perchlorates, where our DFT code's match a calculation with all the electrons."}, "notes": ["A Bader charge is not an oxidation state: in a salt it's usually smaller, and in an alloy it also counts how the atoms share the space.", "Our own script averages the atoms' charges, and gives any maximum of the density on a bond between two like atoms of a non-metal or metalloid to those atoms.", "Electrons between the atoms, as in an electride, count as an atom's unless the density has a maximum there.", "The values leave out spin–orbit coupling."], "structure": {"cell": {"a": 7.485, "c": 3.283}, "sites": [["Mg", "3f", 0.2749, 0, 0], ["Ru", "2c", "1/3", "2/3", 0], ["Pd", "1b", 0, 0, 0.5], ["Sn", "3g", 0.6168, 0, 0.5]], "relaxed_in": "r²SCAN", "starting_structure": "a calculated one from the Alexandria database"}, "values": {"mean_charges_e": {"Mg": 1.58, "Ru": -1.19, "Pd": -1.87, "Sn": -0.16}, "mean_basin_volumes_Å3": {"Mg": 5.7, "Ru": 23.1, "Pd": 26.6, "Sn": 23.1}}, "ground_state": {"method": "r²SCAN", "program": "our DFT code", "energy_above_hull_meV_per_atom": 80, "magnetic_order": "none"}, "run_times": {"this_property": ["Our DFT code, r²SCAN single point with Bader charges (9 atoms, 735 k-points): 33 s on 4 vCPUs (Intel Xeon)."]}}